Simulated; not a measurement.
{"formula": "LaFeGeN", "space_group": "P4/nmm", "property": "relaxed structure and formation energy", "method": {"name": "r²SCAN", "program": "dft", "known_error": "On magnetic metals in our tests, it missed measured formation enthalpies by 0.08 eV per atom and volumes by 2% on average. Its competing phases and elements may have used one too. Put on one zero, their energies agreed within 0.13 meV per atom in nine of ten, but about one magnetic run in fifty ended in another state."}, "notes": ["A learned potential took the relaxation's first steps, and DFT finished it. No distortion of lower symmetry was looked for, except any that an order of spins or orbitals brings, so the crystal may be unstable against one.", "The hull is built from a list of measured and predicted phases of these elements, in the same method. Most of those were relaxed by a learned potential and then loosely by DFT, which in a few left the potential's cell as it was.", "In our tests the cohesive energies of 22 transition metals missed by 0.4 eV per atom on average, and a compound carries its elements' errors in proportion.", "The states at the Fermi level are averaged over about 0.1 eV.", "Our list of phases has no other structure of this formula, so none was compared.", "r²SCAN can give a metal moments that are too large, or that the real one lacks, and can choose the wrong order."], "values": {"formation_energy_eV_per_atom": -0.825, "energy_above_hull_meV_per_atom": 0, "cohesive_energy_eV_per_atom": 5.14, "band_gap_eV": 0.0, "states_at_fermi_level_per_eV_per_atom": 0.33, "unenhanced_sommerfeld_coefficient_mJ_per_K2_per_mol_of_atoms": 0.77, "density_g_per_cm3": 7.12, "volume_Å3_per_atom": 16.4, "magnetic_order": "ferromagnetic", "kind_of_order_is_decided_in_this_method": true, "net_moment_μB_per_formula_unit": 2.21, "dimensions_of_bonding": 3, "is_polar": false, "nearest_neighbours_Å": {"Ge–N": 1.92, "Fe–Ge": 2.41, "La–N": 2.44}, "neighbours": {"La": "5 N (1 at 2.44 and 4 at 2.71 Å), 4 Ge at 3.18 Å, 4 Fe at 3.68 Å and 8 La (4 at 3.81 and 4 at 3.82 Å)", "Fe": "4 Ge at 2.41 Å and 4 Fe at 2.70 Å", "Ge": "1 N at 1.92 Å, 4 Fe at 2.41 Å and 4 La at 3.18 Å", "N": "1 Ge at 1.92 Å and 5 La (1 at 2.44 and 4 at 2.71 Å) [NGeLa₅ octahedron, uneven bonds, angles 85 to 95°]"}, "shortest_distances_of_other_pairs_Å": {"Ge–Ge": 3.82}, "lowest_mixture_of_other_formulas": [{"formula": "La3Fe2Ge2N3", "space_group": "I4/mmm", "share_of_atoms": 0.833, "formation_energy_eV_per_atom": -0.968, "structure_is_by_analogy": true}, {"formula": "Fe3Ge", "space_group": "Pm-3m", "share_of_atoms": 0.111, "formation_energy_eV_per_atom": -0.075, "structure_is_from": "the Materials Project"}, {"formula": "Ge", "share_of_atoms": 0.056}], "energy_above_that_mixture_meV_per_atom": -10}, "structure": {"origin_choice": 2, "cell": {"a": 3.823, "c": 8.977}, "sites": [["La", "2c", 0.25, 0.25, 0.3504], ["Fe", "2a", 0.75, 0.25, 0], ["Ge", "2c", 0.25, 0.25, 0.8365], ["N", "2c", 0.25, 0.25, 0.6223]], "relaxed_in": "r²SCAN", "before_relaxation": {"source": "a guess, made by putting other elements into another crystal's structure, and relaxing or resizing it with learned potentials", "space_group": "P4/nmm", "origin_choice": 2, "cell": {"a": 3.822, "c": 8.931}, "sites": [["La", "2c", 0.25, 0.25, 0.3505], ["Fe", "2a", 0.75, 0.25, 0], ["Ge", "2c", 0.25, 0.25, 0.8358], ["N", "2c", 0.25, 0.25, 0.6214]]}}, "notes_on_the_results": {"notes": ["Through its 5 N, La shares edges with 8 La, and corners with 4 La (La–N–La 170°). That count leaves out Fe and Ge.", "The formation energy is relative to double hcp La, ferromagnetic bcc Fe, diamond Ge and N₂ molecules.", "The relaxed crystal is itself among the listed phases, one built by analogy with a form of LaNiGeN."]}, "run_times": {"relaxation_and_ground_state": ["The learned potential PET-OMat, first guess at the structure, which DFT may not use (8 atoms): 17 s on 4 vCPUs (AMD EPYC).", "r²SCAN single point, 8 runs: from 7 s (8 atoms, 72 k-points, spin-polarised) to 31 s (16 atoms, 128 k-points, spin-polarised, light settings) on 4 vCPUs (AMD EPYC), summing to 2.4 min.", "r²SCAN single point, 11 runs (spin-polarised): from 6 s (16 atoms, 128 k-points, light settings) to 52 s (32 atoms, 168 k-points) on 16 vCPUs (AMD EPYC), summing to 4.3 min.", "r²SCAN relaxation, 5 runs (spin-polarised): from 19 s (8 atoms, 294 k-points, 7 steps) to 71 s (32 atoms, 105 k-points, 6 steps) on 16 vCPUs (AMD EPYC), summing to 3.9 min.", "r²SCAN relaxation (8 atoms, 294 k-points, 6 steps): 27 s on 4 vCPUs (AMD EPYC).", "r²SCAN single point with band energies (8 atoms, 648 k-points, bands at 160 k-points, spin-polarised): 17 s on 16 vCPUs (AMD EPYC).", "Together these used 2.5 vCPU-hours."]}}